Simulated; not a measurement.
{"formula": "LiPu2S3", "space_group": "Immm", "property": "band gap", "method": {"name": "HSE06, without phonons or spin–orbit coupling", "program": "dft", "known_error": "In our tests HSE06 left no gap in two magnets that are measured to have one of about 1 eV or more."}, "notes": ["The calculation keeps the crystal's symmetry, so it could miss a gap that needs orbitals or charges to order, or atoms to pair.", "The remaining notes are on the crystal's structure and ground state.", "A partly filled 5f shell has several states in r²SCAN, and a calculation can end in one that is up to 0.1 eV per atom above the lowest, with another gap and another ranking of the magnetic orders. In our tests, r²SCAN's volumes for metals with moments on plutonium ran from 6% too small to 10% too large.", "The ground state's moments on plutonium are the spins alone, without the orbital moments that spin–orbit coupling brings. The real moments on plutonium, and their order, may be quite different, and in many such metals they vanish.", "DFT can miss strong correlation in the 5f bands of plutonium, so the real states at the Fermi level may be quite different.", "r²SCAN can give a metal moments that are too large, or that the real one lacks, and can choose the wrong order."], "caution": "The crystal's structure or ground state is in some doubt; see the notes after the results.", "values": {"band_gap_eV": 0.0}, "structure": {"cell": {"a": 4.018, "b": 5.613, "c": 11.948}, "sites": [["Li", "2a", 0, 0, 0], ["Pu", "4i", 0, 0, 0.3358], ["S", "2d", 0.5, 0, 0.5], ["S", "4j", 0.5, 0, 0.1675]], "relaxed_in": "r²SCAN", "starting_structure": "a calculated one from the Alexandria database"}, "ground_state": {"method": "r²SCAN", "program": "dft", "energy_above_hull_meV_per_atom": 34, "band_gap_eV": 0.0, "band_gap_with_spin_orbit_eV": 0.0, "magnetic_order": "ferromagnetic", "kind_of_order_is_decided_in_this_method": false}, "notes_on_the_results": {"notes": ["It isn't counted as a half-metal in HSE06: the minority spin has a gap of 3.48 eV, but the Fermi level lies at or beyond its upper edge.", "The remaining notes are on the crystal's structure and ground state.", "A distortion to a lower symmetry shifts atoms by up to 0.02 Å, which is averaged out in the structure that is given.", "Spin–orbit coupling takes the ground state's density of states at the Fermi level from 0.69 to 1.07 per eV per atom. So large a change may come from a sharp peak, and is then unreliable."]}, "run_times": {"this_property": ["HSE06 single point with band energies, 4 runs (6 atoms, 128 k-points, bands at 8 k-points, spin-polarised): 7.7 to 36 min each on 16 vCPUs (Intel Xeon), summing to 83 min.", "PBEsol+U single point, 3 runs (6 atoms, 24 k-points, spin-polarised): 11 to 26 s each on 4 vCPUs (Intel Xeon), summing to 52 s.", "PBEsol+U search for the lowest filling of the orbitals (6 atoms, 24 k-points, spin-polarised, light settings): 2.0 min on 4 vCPUs (Intel Xeon).", "Together these used 22 vCPU-hours."]}}